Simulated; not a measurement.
{"formula": "Mg2C3", "space_group": "Pnnm", "property": "Seebeck coefficient against doping and temperature", "of": {"carriers": "electrons"}, "method": {"name": "Boltzmann equation at a constant relaxation time, on r²SCAN's bands with spin–orbit coupling", "program": "The DFT code and BoltzTraP2 26.3.1"}, "notes": ["BoltzTraP2 interpolated the bands from 472 k-points that symmetry leaves distinct, and misses further points near the edges by about 1 meV.", "Each mass is that of one parabolic band with as many electrons and the same conductivity or Seebeck coefficient.", "The values without an axis are for grains of all orientations side by side.", "While one sign of carrier conducts, the coefficient depends on how the relaxation time changes with energy, and not on its length. The second set of values has scattering in proportion to the density of states, which in doped crystals missed measurements by more, nearly always falling short, and sometimes had the wrong sign.", "The highest power factor is sought among the dopings of 10¹⁷ to 10²¹ per cm³ that give the coefficient the carriers' own sign, and leave the Fermi level within 0.5 eV of the gap.", "Doping only moves the Fermi level in the static crystal's bands, which is crude at 10²¹ per cm³. Phonon drag and polarons are left out, and whether the crystal can be so doped or so heated isn't calculated.", "The remaining notes are on the crystal's structure and ground state.", "The gap in r²SCAN is typically 20 to 30% too narrow, by our tests."], "caution": "Some of these results are doubtful; see the notes after them.", "structure": {"cell": {"a": 5.264, "b": 6.401, "c": 3.718}, "sites": [["Mg", "4g", 0.3917, 0.2089, 0], ["C", "2a", 0, 0, 0], ["C", "4g", 0.207, 0.8827, 0]], "relaxed_in": "r²SCAN", "starting_structure": "a calculated one from the Materials Project"}, "values": {"net_doping_per_cm3": [1e+18, 1e+19, 1e+20, 1e+21], "seebeck_coefficient_microvolt_per_K": {"300 K": [-490, -294, -121, -30], "600 K": [-580, -383, -194, -60], "900 K": [-634, -436, -244, -90]}, "seebeck_coefficient_with_scattering_by_density_of_states_microvolt_per_K": {"300 K": [-440, -247, -87, -14], "600 K": [-531, -334, -151, -29], "900 K": [-582, -384, -194, -44]}, "seebeck_coefficient_by_axis_microvolt_per_K": {"a": {"300 K": [-488, -292, -119, -29], "600 K": [-578, -381, -193, -58], "900 K": [-632, -435, -242, -90]}, "b": {"300 K": [-488, -292, -119, -29], "600 K": [-577, -380, -192, -56], "900 K": [-630, -432, -239, -80]}, "c": {"300 K": [-495, -299, -125, -32], "600 K": [-586, -389, -200, -65], "900 K": [-641, -444, -251, -96]}}, "conductivity_over_relaxation_time_1e18_per_ohm_m_s": {"300 K": [0.051, 0.51, 5.1, 46], "600 K": [0.05, 0.5, 5.0, 45], "900 K": [0.049, 0.49, 4.9, 44]}, "conductivity_over_relaxation_time_by_axis_1e18_per_ohm_m_s": {"a": {"300 K": [0.073, 0.73, 7.2, 63], "600 K": [0.071, 0.71, 7.0, 62], "900 K": [0.069, 0.69, 6.8, 61]}, "b": {"300 K": [0.04, 0.4, 3.9, 34], "600 K": [0.039, 0.39, 3.8, 33], "900 K": [0.037, 0.37, 3.7, 32]}, "c": {"300 K": [0.039, 0.4, 4.1, 41], "600 K": [0.041, 0.41, 4.1, 41], "900 K": [0.041, 0.41, 4.1, 40]}}, "fermi_level_above_the_conduction_band_bottom_eV": {"300 K": [-0.08, -0.02, 0.07, 0.35], "600 K": [-0.22, -0.1, 0.04, 0.34], "900 K": [-0.38, -0.2, 0.0, 0.33]}, "conductivity_mass_in_electron_masses": {"300 K": [0.56, 0.55, 0.55, 0.61], "600 K": [0.56, 0.56, 0.56, 0.62], "900 K": [0.57, 0.57, 0.58, 0.64]}, "seebeck_mass_in_electron_masses": {"300 K": [0.97, 0.97, 0.98, 1.0], "600 K": [0.98, 0.98, 0.99, 1.0], "900 K": [0.99, 0.99, 1.0, 1.1]}, "highest_power_factor_over_relaxation_time_1e10_W_per_m_K2_s": {"300 K": 7.4, "600 K": 21, "900 K": 38}, "doping_at_that_power_factor_per_cm3": {"300 K": 9e+19, "600 K": 2e+20, "900 K": 5e+20}, "seebeck_coefficient_at_that_power_factor_microvolt_per_K": {"300 K": -128, "600 K": -132, "900 K": -132}, "gap_of_these_bands_eV": 1.98}, "ground_state": {"method": "r²SCAN", "program": "dft", "energy_above_hull_meV_per_atom": 59, "magnetic_order": "none"}, "notes_on_the_results": {"notes": ["The bands have a gap of 1.98 eV, against a gap of 1.98 eV without spin–orbit coupling.", "Within 0.3 eV of their bottom, the conduction bands have minima at the zone-boundary point k = (0, 0, 0.5) (one valley, shared by 2 bands). Here k is in the reciprocal axes of the conventional cell. Valleys with a barrier of under 15 meV between them count as one."], "on_the_method": {"known_error": "In our only tests with gaps over 1 eV in r²SCAN, on three oxides and TiCoSb, whose gaps reach 2.2 eV, it fell short of all 14 measured coefficients, typically by a third."}}, "run_times": {"this_property": ["r²SCAN+SOC single point with band energies, 3 runs (10 atoms, 72 k-points): from 9 s (bands at 60 k-points) to 15 s (bands at 211 k-points) on 16 vCPUs (AMD EPYC), summing to 34 s.", "r²SCAN+SOC single point with band energies (10 atoms, 72 k-points, bands at 11 k-points): 10 s on 4 vCPUs (AMD EPYC).", "BoltzTraP2, band interpolation and Boltzmann transport (10 atoms, 8 bands, 472 irreducible k-points): 23 s on 4 vCPUs (AMD EPYC).", "BoltzTraP2, band interpolation and search for valleys (10 atoms, 8 bands, 472 irreducible k-points): 19 s on 4 vCPUs (AMD EPYC).", "Together these used 13 vCPU-minutes."]}}